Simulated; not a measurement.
{"formula": "ZrTi3Ge2", "space_group": "I4mm", "property": "orbital make-up of the electronic states", "method": {"name": "r²SCAN, with Löwdin's projections of the states", "program": "our DFT code", "known_error": "In our tests on 61 crystals, our DFT code and VASP agreed within 0.05 eV on a centre and 1 point on a share nine times in ten, but another choice of orbitals often changes a share by 10 to 60% of itself, and typically moves a centre by 0.1 eV, or by 0.3 for an early metal's d and 0.7 for a metal's p."}, "notes": ["Our DFT code projects the states on free atoms' orbitals, made orthogonal by Löwdin's method, and our own script averages over energy, so counts and shares are approximate.", "A shell's centre is the mean energy of the middle 80% of its filled states, over all its element's atoms, and its marks are the means around their 10% and 90% points. Its count includes its share of the bonds, so a formally empty shell has one too.", "Energies are from the Fermi level, and states are counted down to −17 eV. A shell may have gaps between its marks, so its centre is a mean and needn't be a level. Weight in a distant band can pull a mark far out, and the centre too.", "Densities of states are of both spins, and are converged to about 5%, except beside narrow peaks and in dips. Those at the Fermi level are averaged over about 0.1 eV, so beside a steep edge they take in its tail.", "The rest of the states lies in shells that aren't named, such as most elements' outer s, or in no orbital, as between the atoms. Most metals' empty p shells aren't projected on, so their neighbours' counts and shares take in part of that weight.", "The remaining notes are on the crystal's structure and ground state.", "r²SCAN can give a metal moments that are too large, or that the real one lacks, and can choose the wrong order."], "structure": {"cell": {"a": 3.784, "c": 14.553}, "sites": [["Zr", "2a", 0, 0, 0], ["Ti", "2a", 0, 0, 0.3554], ["Ti", "4b", 0, 0.5, 0.1812], ["Ge", "2a", 0, 0, 0.5453], ["Ge", "2a", 0, 0, 0.8134]], "relaxed_in": "r²SCAN", "starting_structure": "a calculated one, made by putting other elements into a structure from the Materials Project or the Crystallography Open Database and relaxing it with the learned potential PET-OMat"}, "values": {"filled_shells": {"Zr 4d": {"electrons_per_atom": 3.2, "centre_eV": -1.89, "lower_mark_eV": -5.7, "upper_mark_eV": -0.3}, "Ti 3d": {"electrons_per_atom": 2.9, "centre_eV": -1.47, "lower_mark_eV": -4.0, "upper_mark_eV": -0.3}, "Ge 4s": {"electrons_per_atom": 1.4, "centre_eV": -8.99, "lower_mark_eV": -9.8, "upper_mark_eV": -6.9}, "Ge 4p": {"electrons_per_atom": 3.2, "centre_eV": -2.85, "lower_mark_eV": -4.5, "upper_mark_eV": -1.5}}, "states_at_the_fermi_level_per_eV_per_atom": 0.55, "mean_states_per_eV_per_atom_in_ranges_from_the_fermi_level": {"−1.5 to 0 eV": 0.81, "−0.3 to 0 eV": 0.66, "0 to 0.3 eV": 0.59, "0 to 1.5 eV": 0.68}, "shares_at_the_fermi_level_percent": {"Ti 3d": 71, "Zr 4d": 19, "Ge 4p": 5, "the rest": 5}, "states_at_the_fermi_level_per_eV_per_atom_of_its_element": {"Zr 4d": 0.64, "Ti 3d": 0.78, "Ge 4s": 0.005, "Ge 4p": 0.081}}, "ground_state": {"method": "r²SCAN", "program": "our DFT code", "energy_above_hull_meV_per_atom": 34, "magnetic_order": "antiferromagnetic"}, "notes_on_the_results": {"notes": ["Within 1.5 eV of the Fermi level the density of states, per eV and atom and averaged over about 0.1 eV, is highest (1.29) at −0.65 eV. It stays above half of that from −0.93 to −0.12 eV. Within 1.5 eV of the Fermi level it is lowest (0.41) at +0.45 eV."]}, "run_times": {"this_property": ["Our DFT code, r²SCAN single point with density of states (12 atoms, 243 k-points, 1,445-point k-mesh for the density of states, spin-polarised): 54 s on 16 vCPUs (AMD EPYC)."]}}